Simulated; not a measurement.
{"formula": "YTi2", "space_group": "Cmcm", "property": "electric field gradients and quadrupole couplings", "method": {"name": "r²SCAN", "program": "dft", "known_error": "In our tests on 74 crystals, none a known magnet or with a U, 83 quadrupole couplings lay typically 10% from the measured ones, but small ones can be far off, and in four salts with nearly degenerate d orbitals Fe's Mössbauer splittings were mostly 1.6 to 3 times too large."}, "notes": ["The gradients are for atoms at rest. Vzz is the tensor's principal value of largest size. A coupling is the size of eQVzz/h, for the isotope's tabulated quadrupole moment Q (Stone, IAEA, INDC(NDS)-0833, 2021).", "The gradients are those of the magnetic state, whose order, uneven filling of the orbitals or slight distortion can give a site a gradient or an asymmetry that the structure's symmetry forbids. Where it makes a site's atoms differ, the largest is given. An NQR line leaves out the hyperfine field of that order, which would split it.", "The remaining notes are on the crystal's structure and ground state.", "r²SCAN can give a metal moments that are too large, or that the real one lacks, and can choose the wrong order."], "caution": "Some of these results are doubtful; see the notes after them.", "structure": {"cell": {"a": 10.768, "b": 5.184, "c": 4.85}, "sites": [["Y", "4c", 0, 0.2286, 0.25], ["Ti", "8g", 0.1976, 0.6914, 0.25]], "relaxed_in": "r²SCAN", "starting_structure": "a calculated one from the Open Quantum Materials Database"}, "values": {"sites": {"Y": {"Vzz_1e21_V_per_m2": -8.48, "asymmetry": 0.26}, "Ti": {"Vzz_1e21_V_per_m2": 2.81, "asymmetry": 0.57, "Vzz_axis": "at 69° to its shortest bond (to Ti)", "isotope": "49Ti", "quadrupole_coupling_size_MHz": 16.8, "highest_NQR_line_MHz": 3.48}}}, "ground_state": {"method": "r²SCAN", "program": "dft", "energy_above_hull_meV_per_atom": 144, "magnetic_order": "antiferromagnetic"}, "notes_on_the_results": {"notes": ["At Y, a coarser mesh of k-points may change the gradient by up to a quarter, or by 0.04 × 10²¹ V/m² where it is small."]}, "run_times": {"this_property": ["r²SCAN single point with electric field gradients, 2 runs (6 atoms, spin-polarised): 50 s (1,296 k-points) and 2.0 min (2,816 k-points) on 16 vCPUs."]}}